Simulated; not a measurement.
{"material": "amorphous SiO₂/largely crystalline HfO₂ with an oxide layer of 75% Pb and 25% V", "family": "dipole layers between amorphous silica and largely crystalline hafnia", "design": {"dopant": "Pb", "codopant": "V", "share": 25}, "added_cations_1e14_per_cm2": {"Pb": 5.44, "V": 1.81}, "method": "Learned potentials made this structure. NEP89 quenched the two films, and PET-MAD relaxed them, and then, with every mass set to 25 u, melted the middle of the stack at 5000 K, held it at 3200 K for 4.5 ps, cooled it to 1400 K in 9 ps and then to 100 K, and relaxed it. r²SCAN at 500 eV (PAW, Γ point, dipole correction) then relaxed it for up to 12 steps, towards 0.12 eV/Å. Atoms tagged 0 stayed where the potentials put them, and those tagged 2 moved as one body. The undoped stacks' and crystalline oxides' values were calculated beforehand in the DFT code, with the same PAW files. A threshold shift is the vacuum step of a blank, which is the same stack with a layer of HfO₂, less this stack's.", "check_against_measurements": "This method missed its check: for six elements, differences between mean shifts were 0.32 V off, where 0.25 was allowed and predicting no change gives 0.44. That supports a large change's direction, and not its size. The other quantities are unchecked. No measured shift was compared for Pb. No measured shift was compared for V.", "limits": "There is no silicon channel, gate metal or fixed charge, and the layer was put at the interface by hand. The potentials have no explicit long-range electrostatics. PET-MAD's energies favour large dipoles more than r²SCAN's do, so it probably exaggerates differences between layers. The slab's free faces can set its gap. The melt's height is fixed by an assumed volume for each oxide, which the added thickness mostly repeats.", "note": "This is one small glass. Its step scatters from glass to glass by 0.6 to 1.2 V, depending on the layer, so only the mean of many is a prediction. A state's shares are as the DFT code divides it among the atoms, and another division would give other shares.", "zero_of_the_shifts": "The blank only adds HfO₂ to HfO₂, which should shift nothing, yet its vacuum step lies 0.26 ± 0.05 V from that of the stack with no layer, for an unknown cause. So the zero of these shifts is unsure by about that much, and those from the blank were mostly more negative than the measured ones.", "threshold_shift_of_all_cells_V": {"mean": -0.784, "standard_error": 0.07, "cells": 127, "mean_from_the_stack_with_no_layer": -0.523}, "r2SCAN": {"vacuum_step_hafnia_less_silica_eV": -0.823, "slab_gap_eV": 2.899, "highest_filled_state_shares": {"Si": 0.0, "O": 0.95, "Hf": 0.05, "Pb": 0.0, "V": 0.0}, "lowest_empty_state_shares": {"Si": 0.0, "O": 0.27, "Hf": 0.04, "Pb": 0.01, "V": 0.69}, "threshold_shift_V": -1.094, "largest_force_left_eV_per_angstrom": 0.108, "dopants": {"Pb": {"effective_coordination_number": 3.68, "oxygen_bond_angstrom": 2.362, "share_of_its_oxygens_on_Si": 0.21, "share_of_its_oxygens_on_Hf": 0.68}, "V": {"effective_coordination_number": 3.96, "oxygen_bond_angstrom": 1.725, "share_of_its_oxygens_on_Si": 0.0, "share_of_its_oxygens_on_Hf": 0.67}}, "Si_O_Si_bridges": 46, "oxygens_on_one_Si": 4, "O_O_bonds": 0}, "structure_from_the_learned_potentials": {"cell_angstrom": [10.5, 10.5, 30.0], "elements": "Si Si O O Si O Si O O O O O Si O O O Si O O O O Si O O Si O O O O O Si O O O O O O Si O O Si O O O Si O O O O O O Si O Si O O O Si O Si Si O Si Si Si Si Si O Si O Si O O O O Hf O Hf O O Hf O O Hf Hf Hf O Hf Hf O Hf O O O O O O O O Hf Hf O O O Hf Hf O Hf O O O O O Hf O O Hf Hf O O O Hf O O O O O Hf O O O Hf Hf O O O O Hf Hf Hf O O O O Pb O O O O Pb Pb V O O O Pb O O Pb Pb O O V", "tags": "1110110010101001010011110011100110001110111001110010000001111010000001102221222211111211211112222121222122122211211222111121112111222122112121211111111111111111111", "positions_angstrom": [[9.573, 10.126, 12.429], [9.495, 4.394, 11.508], [9.751, 7.246, 10.129], [8.092, 8.083, 7.882], [0.173, 2.77, 9.236], [5.854, 8.367, 12.546], [3.524, 4.917, 7.908], [3.116, 3.634, 6.963], [4.342, 6.361, 11.505], [4.098, 6.416, 5.416], [4.217, 3.695, 11.596], [0.769, 2.7, 5.987], [0.413, 8.212, 10.681], [2.774, 8.664, 6.386], [2.64, 6.227, 7.549], [7.791, 1.694, 9.767], [5.498, 5.743, 6.048], [10.264, 5.174, 12.677], [1.29, 6.825, 5.46], [4.812, 10.078, 5.98], [4.247, 8.745, 10.469], [3.483, 5.072, 11.085], [8.142, 5.282, 11.394], [9.953, 9.46, 11.021], [6.309, 0.128, 6.174], [5.06, 5.32, 7.555], [1.38, 6.401, 14.311], [2.157, 5.228, 11.945], [3.296, 4.772, 9.502], [6.863, 2.955, 7.617], [2.055, 2.389, 6.943], [5.235, 2.051, 9.528], [1.658, 8.58, 9.699], [10.346, 6.828, 7.801], [1.585, 2.335, 8.501], [8.13, 5.674, 8.895], [0.459, 0.432, 12.717], [7.882, 1.894, 11.38], [8.956, 2.927, 11.957], [6.619, 6.899, 5.992], [1.264, 1.19, 11.444], [0.113, 1.518, 10.298], [6.435, 7.078, 10.299], [3.594, 10.123, 8.415], [2.75, 7.057, 6.155], [10.413, 4.105, 10.173], [6.139, 4.387, 10.07], [6.386, 2.335, 11.858], [6.418, 1.572, 5.415], [9.166, 7.465, 5.56], [8.196, 0.487, 12.12], [3.431, 10.082, 6.809], [10.021, 4.987, 6.05], [7.791, 7.989, 6.275], [2.642, 0.963, 6.445], [6.151, 4.342, 5.441], [6.517, 0.387, 7.759], [1.084, 6.096, 12.773], [0.966, 7.562, 12.053], [2.995, 9.552, 9.836], [5.452, 3.101, 10.762], [9.66, 3.036, 7.97], [7.151, 5.63, 10.175], [9.029, 7.041, 8.721], [10.364, 6.546, 6.19], [6.956, 3.012, 5.984], [6.589, 1.735, 8.644], [8.534, 3.008, 5.588], [9.867, 3.431, 6.395], [2.449, 0.226, 10.828], [5.234, 7.697, 11.244], [7.341, 9.453, 5.722], [6.023, 7.342, 24.579], [8.416, 9.091, 22.572], [3.216, 0.341, 24.527], [1.324, 5.387, 16.04], [5.694, 2.092, 22.768], [9.832, 0.338, 23.057], [6.023, 0.342, 24.579], [3.166, 9.092, 22.57], [0.265, 7.322, 19.013], [9.58, 5.557, 19.016], [4.438, 3.68, 21.016], [3.023, 2.143, 20.428], [0.454, 4.08, 19.494], [7.167, 9.091, 24.157], [2.081, 1.392, 18.527], [8.354, 2.153, 20.364], [4.581, 7.341, 23.052], [4.489, 5.793, 18.845], [3.136, 9.299, 20.481], [1.575, 5.946, 19.654], [4.337, 8.991, 18.914], [5.694, 5.591, 22.767], [3.165, 2.092, 22.57], [0.774, 0.338, 24.583], [3.165, 5.594, 22.57], [7.168, 6.305, 18.546], [8.464, 3.842, 24.531], [8.132, 5.666, 20.43], [1.919, 5.588, 24.157], [6.023, 3.842, 24.581], [0.444, 9.09, 22.769], [8.594, 2.119, 15.507], [7.168, 5.59, 24.158], [1.919, 2.089, 24.157], [9.56, 7.396, 20.828], [7.168, 2.09, 24.158], [0.773, 3.839, 24.585], [3.214, 3.841, 24.525], [6.934, 7.393, 20.846], [4.103, 7.332, 20.91], [8.415, 2.092, 22.573], [5.562, 7.406, 19.335], [0.68, 3.926, 17.455], [3.215, 7.342, 24.528], [9.831, 7.339, 23.058], [4.582, 3.842, 23.053], [4.335, 0.458, 20.814], [7.338, 3.83, 19.802], [3.172, 3.712, 18.924], [3.327, 5.28, 20.431], [0.443, 5.589, 22.771], [1.461, 3.584, 15.094], [7.937, 1.773, 18.118], [1.777, 3.66, 20.928], [0.443, 2.09, 22.772], [1.556, 2.152, 16.654], [1.81, 0.432, 20.797], [10.442, 0.648, 17.028], [0.775, 7.339, 24.582], [1.92, 9.088, 24.156], [9.831, 3.839, 23.058], [9.613, 0.181, 20.879], [8.464, 7.342, 24.532], [8.464, 0.34, 24.53], [7.157, 0.476, 20.404], [8.164, 9.152, 20.438], [4.583, 0.343, 23.054], [0.47, 0.248, 19.288], [5.694, 9.092, 22.767], [10.142, 2.172, 19.371], [8.415, 5.593, 22.572], [9.51, 3.971, 21.004], [7.792, 4.276, 17.476], [7.733, 10.187, 16.28], [3.204, 5.507, 16.527], [9.506, 9.075, 18.768], [2.056, 0.85, 15.204], [3.116, 2.579, 13.862], [5.673, 0.42, 18.663], [4.042, 4.261, 17.439], [5.648, 4.126, 17.057], [0.388, 6.947, 17.05], [6.895, 8.95, 18.713], [8.156, 8.035, 17.075], [3.491, 2.829, 16.633], [1.861, 2.486, 12.089], [6.767, 9.891, 13.811], [0.823, 9.551, 15.095], [9.132, 9.318, 13.74], [1.543, 8.877, 19.299], [8.671, 1.056, 16.72]]}, "structure_after_r2SCAN": {"cell_angstrom": [10.5, 10.5, 30.0], "elements": "Si Si O O Si O Si O O O O O Si O O O Si O O O O Si O O Si O O O O O Si O O O O O O Si O O Si O O O Si O O O O O O Si O Si O O O Si O Si Si O Si Si Si Si Si O Si O Si O O O O Hf O Hf O O Hf O O Hf Hf Hf O Hf Hf O Hf O O O O O O O O Hf Hf O O O Hf Hf O Hf O O O O O Hf O O Hf Hf O O O Hf O O O O O Hf O O O Hf Hf O O O O Hf Hf Hf O O O O Pb O O O O Pb Pb V O O O Pb O O Pb Pb O O V", "tags": "1110110010101001010011110011100110001110111001110010000001111010000001102221222211111211211112222121222122122211211222111121112111222122112121211111111111111111111", "positions_angstrom": [[9.64, 10.075, 12.379], [9.513, 4.316, 11.531], [9.777, 7.205, 10.128], [8.092, 8.083, 7.882], [0.172, 2.751, 9.23], [5.847, 8.301, 12.626], [3.524, 4.917, 7.908], [3.116, 3.634, 6.963], [4.326, 6.356, 11.478], [4.098, 6.416, 5.416], [4.27, 3.686, 11.626], [0.769, 2.7, 5.987], [0.49, 8.093, 10.718], [2.774, 8.664, 6.386], [2.64, 6.227, 7.549], [7.803, 1.671, 9.746], [5.498, 5.743, 6.048], [10.29, 5.04, 12.73], [1.29, 6.825, 5.46], [4.812, 10.078, 5.98], [4.346, 8.764, 10.476], [3.508, 5.033, 11.083], [8.193, 5.247, 11.41], [10.107, 9.409, 10.995], [6.309, 0.128, 6.174], [5.06, 5.32, 7.555], [1.472, 6.118, 14.377], [2.166, 5.153, 11.913], [3.316, 4.736, 9.497], [6.863, 2.955, 7.617], [2.055, 2.389, 6.943], [5.242, 2.05, 9.53], [1.777, 8.411, 9.764], [10.346, 6.828, 7.801], [1.585, 2.335, 8.501], [8.13, 5.674, 8.895], [0.456, 0.466, 12.679], [7.9, 1.812, 11.365], [8.962, 2.852, 11.955], [6.619, 6.899, 5.992], [1.263, 1.152, 11.385], [0.098, 1.474, 10.249], [6.48, 7.052, 10.363], [3.594, 10.123, 8.415], [2.75, 7.057, 6.155], [10.422, 4.068, 10.185], [6.186, 4.359, 10.098], [6.412, 2.264, 11.854], [6.418, 1.572, 5.415], [9.166, 7.465, 5.56], [8.236, 0.382, 12.046], [3.431, 10.082, 6.809], [10.021, 4.987, 6.05], [7.791, 7.989, 6.275], [2.642, 0.963, 6.445], [6.151, 4.342, 5.441], [6.517, 0.387, 7.759], [1.118, 5.951, 12.826], [0.948, 7.436, 12.136], [3.043, 9.486, 9.841], [5.487, 3.076, 10.783], [9.66, 3.036, 7.97], [7.191, 5.606, 10.204], [9.029, 7.041, 8.721], [10.364, 6.546, 6.19], [6.956, 3.012, 5.984], [6.589, 1.735, 8.644], [8.534, 3.008, 5.588], [9.867, 3.431, 6.395], [2.43, 0.145, 10.801], [5.264, 7.673, 11.286], [7.341, 9.453, 5.722], [6.197, 6.766, 24.631], [8.589, 8.515, 22.624], [3.389, -0.235, 24.578], [1.433, 4.934, 16.049], [5.868, 1.516, 22.82], [10.006, -0.238, 23.109], [6.196, -0.234, 24.631], [3.34, 8.517, 22.621], [0.42, 6.751, 19.089], [9.739, 4.981, 19.073], [4.608, 3.119, 21.06], [3.209, 1.58, 20.466], [0.608, 3.51, 19.535], [7.341, 8.515, 24.208], [2.216, 0.876, 18.547], [8.523, 1.574, 20.428], [4.755, 6.766, 23.104], [4.625, 5.256, 18.855], [3.302, 8.732, 20.534], [1.742, 5.373, 19.69], [4.493, 8.427, 18.969], [5.868, 5.015, 22.819], [3.339, 1.517, 22.622], [0.947, -0.238, 24.634], [3.339, 5.019, 22.622], [7.335, 5.723, 18.618], [8.637, 3.267, 24.583], [8.297, 5.091, 20.494], [2.092, 5.013, 24.209], [6.196, 3.267, 24.633], [0.617, 8.514, 22.821], [8.78, 1.581, 15.586], [7.342, 5.015, 24.209], [2.092, 1.513, 24.209], [9.73, 6.818, 20.881], [7.341, 1.515, 24.209], [0.947, 3.264, 24.637], [3.388, 3.265, 24.577], [7.099, 6.828, 20.903], [4.279, 6.756, 20.958], [8.589, 1.517, 22.625], [5.729, 6.841, 19.384], [0.836, 3.427, 17.477], [3.389, 6.766, 24.58], [10.005, 6.763, 23.109], [4.756, 3.267, 23.105], [4.504, -0.112, 20.86], [7.502, 3.248, 19.862], [3.375, 3.152, 18.947], [3.493, 4.715, 20.471], [0.617, 5.014, 22.822], [1.547, 3.172, 15.078], [8.075, 1.164, 18.174], [1.955, 3.092, 20.948], [0.616, 1.514, 22.824], [1.689, 1.68, 16.687], [1.985, -0.117, 20.818], [10.592, 0.083, 17.082], [0.949, 6.763, 24.634], [2.094, 8.512, 24.208], [10.005, 3.263, 23.11], [9.786, -0.383, 20.919], [8.638, 6.766, 24.584], [8.638, -0.236, 24.582], [7.32, -0.105, 20.469], [8.327, 8.578, 20.49], [4.756, -0.233, 23.106], [0.64, -0.316, 19.33], [5.867, 8.516, 22.818], [10.284, 1.61, 19.391], [8.589, 5.018, 22.624], [9.684, 3.393, 21.054], [7.922, 3.706, 17.543], [7.922, 9.615, 16.264], [3.308, 5.022, 16.547], [9.656, 8.495, 18.815], [2.079, 0.442, 15.147], [3.138, 2.21, 13.812], [5.849, -0.148, 18.708], [4.169, 3.77, 17.459], [5.763, 3.614, 17.049], [0.458, 6.418, 17.113], [7.058, 8.377, 18.757], [8.344, 7.45, 17.104], [3.591, 2.348, 16.609], [1.924, 2.438, 11.99], [6.913, 9.767, 13.894], [0.857, 9.148, 15.049], [9.227, 9.203, 13.656], [1.697, 8.308, 19.38], [8.83, 0.485, 16.773]]}, "run_times": ["melt and quench of 2 cells with the learned potential PET-MAD, 64 runs (163 atoms): 3,244 to 5,828 s each on 4 vCPUs (AMD EPYC, Intel Xeon).", "r²SCAN relaxation, 127 runs (163 atoms): 108 to 819 s each on 16 vCPUs (AMD EPYC, Intel Xeon).", "HSE06 single point, 4 runs (163 atoms): 756 to 891 s each on 16 vCPUs (AMD EPYC)."]}